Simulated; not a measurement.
{"formula": "Ca4Th3UN8", "space_group": "R-3m", "property": "Bader charges", "method": {"name": "r²SCAN, with Bader's analysis of the density", "program": "our DFT code", "known_error": "In our tests on over 100 crystals, our DFT code's and VASP's mean charges of an element differed by 0.01 e in the median, and by about 0.3 e at most, in perchlorates, where our DFT code's match a calculation with all the electrons."}, "notes": ["Sites are numbered by element in the order of the structure's list, and are given only where an element's atoms differ by 0.05 e or more.", "A Bader charge is not an oxidation state: in a salt it's usually smaller, and in an alloy it also counts how the atoms share the space.", "Our own script averages the atoms' charges, and gives any maximum of the density on a bond between two like atoms of a non-metal or metalloid to those atoms.", "Electrons between the atoms, as in an electride, count as an atom's unless the density has a maximum there.", "The values leave out spin–orbit coupling.", "The remaining notes are on the crystal's structure and ground state.", "A partly filled 5f shell has several states in r²SCAN, and a calculation can end in one that is up to 0.1 eV per atom above the lowest, with another gap and another ranking of the magnetic orders. In our tests, r²SCAN's volumes for metals with moments on uranium ran from 4% too small to 7% too large. In our tests against measurement, r²SCAN bound U₂N₃ too strongly, by 0.12 to 0.15 eV per atom, though it had UN's formation energy right.", "r²SCAN can give a metal moments that are too large, or that the real one lacks, and can choose the wrong order."], "caution": "The crystal's structure or ground state is in some doubt; see the notes after the results.", "values": {"mean_charges_e": {"Ca": 1.45, "Th": 2.28, "U": 2.25, "N": -1.86}, "charges_of_unlike_sites_e": {"N1": -1.9, "N2": -1.84}, "mean_basin_volumes_Å3": {"Ca": 12.9, "Th": 19.1, "U": 17.1, "N": 16.9}}, "structure": {"cell": {"a": 7.241, "c": 17.26}, "sites": [["Ca", "3a", 0, 0, 0], ["Ca", "9e", 0.5, 0, 0], ["Th", "9d", 0.5, 0, 0.5], ["U", "3b", 0, 0, 0.5], ["N", "6c", 0, 0, 0.242], ["N", "18h", 0.1586, 0.8414, 0.5735]], "relaxed_in": "r²SCAN", "starting_structure": "a calculated one from the Alexandria database"}, "ground_state": {"method": "r²SCAN", "program": "our DFT code", "energy_above_hull_meV_per_atom": 38, "magnetic_order": "ferromagnetic"}, "notes_on_the_results": {"notes": ["The remaining notes are on the crystal's structure and ground state.", "The ground state's moments on uranium are the spins alone, without the orbital moments that spin–orbit coupling brings. The real moments on uranium, and their order, may be quite different, and in many such metals they vanish.", "The ground state's Fermi level lies about 0.4 eV above a gap of about 0.5 eV, with 1 electron between them for every 16 atoms. DFT can miss strong correlation in the 5f bands of uranium, so the real states at the Fermi level may be quite different."]}, "run_times": {"this_property": ["Our DFT code, r²SCAN single point with Bader charges (16 atoms, 1,024 k-points, spin-polarised): 32 s on 16 vCPUs (AMD EPYC)."]}}